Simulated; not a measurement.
{"formula": "BaZrZnAs3", "space_group": "P2_1/m", "property": "Bader charges", "method": {"name": "r²SCAN+rVV10, with Bader's analysis of the density", "program": "our DFT code", "known_error": "In our tests on over 100 crystals, our DFT code's and VASP's mean charges of an element differed by 0.01 e in the median, and by about 0.3 e at most, in perchlorates, where our DFT code's match a calculation with all the electrons."}, "notes": ["Sites are numbered by element in the order of the structure's list, and are given only where an element's atoms differ by 0.05 e or more.", "A Bader charge is not an oxidation state: in a salt it's usually smaller, and in an alloy it also counts how the atoms share the space.", "Our own script averages the atoms' charges, and gives any maximum of the density on a bond between two like atoms of a non-metal or metalloid to those atoms.", "Electrons between the atoms, as in an electride, count as an atom's unless the density has a maximum there."], "values": {"mean_charges_e": {"Ba": 1.36, "Zr": 1.77, "Zn": 0.4, "As": -1.18}, "charges_of_unlike_sites_e": {"As1": -1.27, "As2": -1.28, "As3": -0.98}, "mean_basin_volumes_Å3": {"Ba": 27.4, "Zr": 14.3, "Zn": 14.4, "As": 31.4}}, "structure": {"cell": {"a": 8.609, "b": 4.013, "c": 9.383, "beta": 111.94}, "sites": [["Ba", "2e", 0.2217, 0.25, 0.2498], ["Zr", "2e", 0.6789, 0.25, 0.1404], ["Zn", "2e", 0.0908, 0.25, 0.6], ["As", "2e", 0.1081, 0.25, 0.8679], ["As", "2e", 0.5285, 0.25, 0.8329], ["As", "2e", 0.7636, 0.25, 0.4552]], "relaxed_in": "r²SCAN+rVV10", "starting_structure": "a calculated one from the Alexandria database"}, "ground_state": {"method": "r²SCAN+rVV10", "program": "our DFT code", "energy_above_hull_meV_per_atom": 92, "magnetic_order": "none"}, "run_times": {"this_property": ["Our DFT code, r²SCAN+rVV10 single point with Bader charges (12 atoms, 300 k-points): 21 s on 16 vCPUs (AMD EPYC)."]}}